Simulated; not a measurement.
{"molecule": "TeCl(OEt)", "what": "The cross section and rate for the ionisation of chloro(ethoxo)tellurium by electrons, with its polarisability, in the gas", "formula": "C2H5ClOTe", "ligands": {"OEt": "ethoxo"}, "about": "Each species is calculated as one molecule in vacuum, in its lowest form found. Molecules are chosen to fill series, and some have never been made.", "series": ["The ions of MCl(OEt), in the gas", "The ions of Te(OEt)X, in the gas", "The ions of TeClX, in the gas", "The ions of TeCl₂₋ₙ(OEt)ₙ, in the gas"], "method": {"structure": "The lowest form found of the neutral, a singlet, from starts that the learned potential OrbMol-v2 proposed. It was relaxed in ωB97X-D3(BJ), in PySCF.", "cross_section": "The binary-encounter-Bethe (BEB) model of Kim and Rudd (Phys. Rev. A 50, 3954), a formula with no fitted constant, on the binding and kinetic energies of Hartree–Fock orbitals from PySCF 2.15.1. Those are in def2-TZVP. The level with the largest share (93%) of the orbital that ωB97X-D3(BJ)'s ion lacks is moved to ωB97M-V's vertical ionisation energy, as is any that lies above that, and the others keep Hartree–Fock's energies, which are often too deep. The rates depend strongly on those levels, so they're rougher than the peak. It's the total over all the ions that a collision gives, but leaves out excitation followed by autoionisation. Orbitals of like energies are listed together. Atoms beyond Ne have that basis uncontracted, and SBKJC core potentials, after Huo and Kim (Chem. Phys. Lett. 319, 576). Ionisation from those cores is left out.", "on_G₀W₀'s_levels": "The same sum, on ωB97X-D3(BJ)'s orbitals in that basis, with their binding energies from PySCF's G₀W₀ (density-fitted, by analytic continuation), and with no level moved. Each estimates a band of the photoelectron spectrum, without spin–orbit coupling, though beyond about 20 eV a real band often breaks up into satellites. Levels that DFT puts deeper than 40 eV only keep DFT's energies, and are marked so. A level's make-up is Löwdin's, in the free atoms' orbitals.", "dipole_and_polarisability": "ωB97M-V without its VV10 term, in PySCF, with all electrons in x2c-TZVPPall and diffuse functions. The polarisability is the electronic part alone, from the dipole in small static fields."}, "checks_against_measurements": ["On 13 measured peak cross sections of main-group molecules (etchants, CO2 and halides of Si, Ga, Ge and Sn), BEB on Hartree–Fock's levels is off by a mean of 1.54 Å² (20.6%), and it misses the limits that were set beforehand (20% in values, 50% in their differences, and 85% of those with the right sign). Its mean signed error is -9.8%, and its largest is 3.71 Å². Its differences between related molecules are 38% off, and 10 of the 11 that are clearly not zero have the right sign. On those 13, BEB on G₀W₀'s levels is off by 22.7%, and misses the limits too. On 7 more (alcohols, oxides of nitrogen and C2H2), which are too few to judge, the two are off by 12.5% and 20.6%, or 16.1% and 19.5% with a rough value for SiMe4.", "The rates, and the cross sections away from the peak, aren't checked.", "On 240 measured photoelectron bands up to 20 eV, of 50 small closed-shell molecules with no metal (matched in order), G₀W₀ is off by a mean of 0.24 eV (1.6%) and at most 1.0 eV, which passes the limit of 3% that was set beforehand. On 58 measured first bands of closed shells, many with heavy atoms, G₀W₀ is off by a mean of 0.15 eV (1.3%) and at most 0.5 eV, which passes the limit of 3% that was set beforehand. Radicals' aren't checked.", "On 16 measured polarisabilities (of hydrides, halides, three metallocenes and OsO4), ωB97M-V is off by a mean of 0.31 Å³ (3.6%), which passes the limit of 6% that was set beforehand, as do its trends. It had no case like this one, so this counts as unchecked."], "vertical_ionisation_energy_eV": {"ωB97M-V": 8.48, "PBE0-D3(BJ)": 8.36, "r²SCAN-D4": 8.24, "B2GP-PLYP-D3(BJ)": 8.37, "CCSD(T)": 8.45}, "Hartree–Fock_orbitals_[binding_eV,kinetic_eV,electrons]": [[8.6, 17.1, 2, "moved to the ionisation energy"], [12.1, 36.3, 2], [12.4, 40.4, 2], [13.1, 22.4, 2], [13.2, 31.2, 2], [13.5, 29.1, 2], [14.8, 32.3, 4], [16.1, 42.7, 2], [17.1, 33.9, 2], [18.0, 30.9, 2], [21.7, 24.9, 2], [23.2, 35.7, 2], [27.7, 38.4, 2], [29.7, 14.2, 2], [36.9, 67.4, 2], [306.2, 435.9, 4], [559.9, 794.5, 2]], "BEB_cross_section_Å²": {"10 eV": 0.429, "12 eV": 0.966, "15 eV": 2.42, "20 eV": 5.58, "30 eV": 10.0, "50 eV": 13.6, "70 eV": 14.3, "100 eV": 13.8, "200 eV": 10.8, "500 eV": 6.28, "1000 eV": 3.79}, "its_peak": {"eV": 71, "Å²": 14.3}, "BEB_rate_coefficient_for_Maxwellian_electrons_m³_per_s": {"kT = 2 eV": {"value": 5.5e-16, "with_the_methods'_highest_and_lowest_ionisation_energies": [5.5e-16, 6.4e-16]}, "kT = 3 eV": {"value": 3.7e-15, "with_the_methods'_highest_and_lowest_ionisation_energies": [3.7e-15, 4e-15]}, "kT = 5 eV": {"value": 2.1e-14, "with_the_methods'_highest_and_lowest_ionisation_energies": [2.1e-14, 2.2e-14]}, "kT = 10 eV": {"value": 1e-13, "with_the_methods'_highest_and_lowest_ionisation_energies": [1e-13, 1.1e-13]}}, "on_G₀W₀'s_levels": {"G₀W₀_levels_[binding_eV,kinetic_eV,electrons,make-up]": [[8.4, 18.8, 2, "81% Te 5p"], [10.9, 49.4, 2, "56% O 2p"], [11.4, 38.2, 2, "46% Cl 3p, 29% O 2p"], [12.2, 27.8, 4, "64% Cl 3p"], [12.9, 26.6, 2, "30% Cl 3p, 24% C 2p"], [13.8, 30.7, 4, "38% C 2p, 26% H 1s"], [14.6, 41.8, 2, "47% C 2p, 35% O 2p"], [16.0, 35.0, 2, "29% C 2p, 28% O 2p"], [16.5, 29.0, 2, "54% C 2p, 22% H 1s"], [19.8, 32.1, 2, "23% Te 5s, 20% H 1s"], [20.7, 29.8, 2, "32% Te 5s"], [24.4, 39.0, 2, "49% C 2s, 24% H 1s"], [25.2, 14.5, 2, "80% Cl 3s"], [31.1, 66.6, 2, "64% O 2s"], [280.2, 435.5, 4, "99% C 1s", "DFT's"], [523.5, 793.9, 2, "100% O 1s", "DFT's"]], "BEB_cross_section_Å²": {"10 eV": 0.456, "12 eV": 1.12, "15 eV": 3.08, "20 eV": 6.71, "30 eV": 11.7, "50 eV": 15.5, "70 eV": 16.1, "100 eV": 15.4, "200 eV": 12.0, "500 eV": 6.9, "1000 eV": 4.15}, "its_peak": {"eV": 68, "Å²": 16.1}, "BEB_rate_coefficient_for_Maxwellian_electrons_m³_per_s": {"kT = 2 eV": 6.6e-16, "kT = 3 eV": 4.4e-15, "kT = 5 eV": 2.5e-14, "kT = 10 eV": 1.2e-13}, "agreement": "Its first level, at 8.37 eV, is 1% below ωB97M-V's vertical ionisation energy without its spin–orbit shift. Its peak is 13% above that on Hartree–Fock's levels, and its rate at kT = 3 eV is 20% above theirs."}, "in_ωB97M-V": {"dipole_moment_D": 1.97, "mean_polarisability_Å³": 12.6}, "atoms_in_ωB97X-D3(BJ)_Å": "Te 0.000 0.000 0.000; Cl 1.420 -1.645 0.829; C -1.842 -2.516 -2.817; C -0.716 -1.717 -2.195; O -1.199 -1.157 -0.965; H -2.699 -1.872 -3.027; H -1.506 -2.967 -3.754; H -2.162 -3.312 -2.142; H 0.146 -2.359 -1.983; H -0.385 -0.913 -2.862", "run_times": ["ωB97X-D3(BJ) relaxations of a neutral species, with its vibrations, and its single points in four functionals and with spin–orbit coupling, and its ions at that structure, its Hartree–Fock orbitals and its dipole in small fields, in PySCF (10 atoms): 415 s on 8 vCPUs (AMD EPYC).", "ωB97X-D3(BJ) single points of a neutral and its cation, with the neutral's Hartree–Fock orbitals and G0W0 levels, in PySCF (10 atoms): 62 s on 4 vCPUs (Intel Xeon)."]}